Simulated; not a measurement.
{"title": "Dissociative adsorption, on bare β-Si₃N₄(0001): MeOH dissociates at a bond to H", "sort": "dissociative adsorption", "process": "Steps of this sort occur in chemical vapour and atomic layer deposition. These molecules and this surface are one of many combinations that were calculated for comparison, and need not be a working process.", "equation": "MeOH → OMe* + H*", "notation": "A star marks what is bound to the surface.", "surface": "bare β-Si₃N₄(0001)", "molecules": ["MeOH, methanol"], "series": [{"series": "on several surfaces: MeOH dissociates at a bond to H", "what_changes": "the surface", "here": "bare β-Si₃N₄(0001)"}, {"series": "on bare β-Si₃N₄(0001): HY dissociates at a bond to H", "what_changes": "the molecule HY", "here": "MeOH"}], "method": {"slab": "The slab was cut from the bulk crystal, with five atomic planes. Its lowest layers are held at the bulk's places, and their cut bonds are capped with H. Its top was annealed with the learned potential PET-MAD-S 1.6, and r²SCAN+rVV10 then chose among several forms. The cell has r²SCAN+rVV10's own lattice constants. This is the cleaved face, whose threefold Si and twofold N atoms have states in the gap. The crystal's own narrow channels run straight through the slab, to its held back. For this record DFT relaxed all but the 60 held atoms of the slab's 123 (Si₄₅N₆₀H₁₈), in a periodic cell of 13.16 by 13.16 Å at 120° (1.50 nm²) that is 25 Å high. Any DFT that went into making the slab beforehand, as for its lattice constants, was done in our DFT code, another plane-wave PAW code.", "dft": "Plane-wave PAW DFT in VASP 6.6.1, with a cutoff of 500 eV, the Γ point alone, Gaussian smearing of 0.01 eV and a dipole correction. Each gas is one molecule in a box, at the same cutoff. The PAW datasets are VASP's C_GW_new, H_GW, N_GW_new, O_GW_new and Si, whose projectors are applied in real space on slabs. Structures were converged on r²SCAN+rVV10's own forces, to 0.03 eV/Å unless a doubt says otherwise, by our optimiser, in which a learned potential only chooses the next point. Each energy is then a single point from a fresh start, with its total moment held at a whole number. Where a closed shell on a slab had orbitals that polarise easily, or a narrow gap, a start with opposed moments was tried too, and a triplet if that won, if the gap was narrow or, in r²SCAN+rVV10, if one atom had filled and empty levels close together. A molecule with a small gap was tried at other total moments. Other methods began from r²SCAN+rVV10's moments, and on a slab kept an open shell's total. The lowest state is given, and that search can miss a lower one. The values in HSE06-D3(BJ), rev-vdW-DF2 and RPBE are such single points on r²SCAN+rVV10's structures, and not those methods' own minima or saddles. RPBE has no dispersion term, so can put a state that dispersion binds, as it does a large adsorbed molecule, far too high. Short launches in RPBE start each run, seed its spins, and print the charges of r²SCAN+rVV10's orbitals, which they then hold still. Their energies and forces, of which VASP can warn, aren't used.", "search": "Paths were searched with the potential PET-MAD (PET-MAD-S 1.6, learned from r²SCAN without spin), with D3(BJ) added. From 6 choices of reacting atoms it relaxed 160 poses with the bonds half made, tried to climb from 32 of them to saddles, and drove the bonds from 20 other starts, and found 11 paths, repeats included. The choices were of these sorts: with the molecule's H brought to an N atom bonded to two Si, and its O to a Si atom bonded to three N, across the bond between those; with the molecule's H brought to an N atom bonded to two Si, and its O to a Si atom bonded to three N; with the molecule's H brought to an N atom bonded to three Si, and its O to a Si atom bonded to three N, across the bond between those; with the molecule's H brought to an N atom bonded to three Si, and its O to a Si atom bonded to three N. A second learned potential made 100 further searches for saddles and relaxed 200 poses of the adsorbed gas. One of the lowest paths was then tried in DFT. A lower path, or another reaction altogether, may exist. Any barrier between the gas and the path's start wasn't searched for in DFT.", "zero_point_terms": "They are harmonic, from the vibrations of 13 atoms at and around the reacting bonds, with all the others held. Each is for r²SCAN+rVV10's own states, and needn't suit a method whose value is between others. DFT's are from central differences of 0.03 Å, which soften the turning of an X–H, so that a free H₂'s or HF's reads up to about 200i cm⁻¹. "}, "known_errors": ["This sort of step missed our check against measurements. Against 2 measured activation energies of water's and methanol's sticking on Si(001), with zero-point terms added, r²SCAN+rVV10 was off by 0.45 eV on average (123% of their mean size), and too low in each. On the same structures the error was 0.27 eV (74%) in HSE06-D3(BJ), 0.33 eV (92%) in rev-vdW-DF2, 0.15 eV (40%) in RPBE. An apparent activation energy of sticking is only a rough measure of the saddle's energy from the gas. No precursor was checked. These checks, and any counts of repeated searches, are from calculations in our DFT code, another code. On our DFT code's structures for 81 cases, VASP's barriers and energies differed from that code's by a mean 0.016 eV in r²SCAN+rVV10 (1.4% of their mean size), by 0.009 eV or less in HSE06-D3(BJ) and RPBE (under 1%), and by 0.031 eV in rev-vdW-DF2 (3%). In the 38 quickest of 64 cases that were repeated whole, r²SCAN+rVV10's values differed by a median 0.013 eV (1%). But three of those searches ended with another path or site, and had values up to fourfold, or 1.5 eV, apart.", "In 97 random steps of this kind, searched with one potential, a second search with twice the tries found a path more than 0.1 eV lower, or one with no barrier, in 16, where barriers averaged 0.9 eV. Three slower ones hadn't ended, and neither search can find a mechanism that wasn't among its routes.", "In our DFT code, a finer k-mesh moved barriers and reaction energies by under 0.01 eV on average (under 1%), and by 0.17 eV at most.", "Energies are electronic ones, extrapolated to no smearing, with no zero-point, thermal or entropy terms and no spin–orbit coupling. They hold for this slab and coverage, and the slab's size wasn't varied for this case."], "reacting_bonds": {"site_and_mechanism": "with the molecule's H brought to an N atom bonded to two Si, and its O to a Si atom bonded to three N", "bonds_to_form": ["H129–N101", "O125–Si86"], "bonds_to_break": ["H129–O125"]}, "outcome": "No barrier was found along this path. DFT followed it downhill to the reacted state. It starts 0.39 eV below the reactants apart, with the gas's nearest atom 2.8 Å from one of the surface's. The gas can also stay whole, as the adsorbed complex, and the barrier from that is unknown.", "values": [{"quantity": "barrier from the path's start to its end", "definition": "No saddle was found, in r²SCAN+rVV10. The other methods didn't test that.", "eV": {"r²SCAN+rVV10": 0.0}}, {"quantity": "adsorption energy", "definition": "The energy of the adsorbed complex less that of the reactants apart. It's negative where the gas binds, before it reacts. Only places near the reacting sites were searched.", "eV": null}, {"quantity": "reaction energy", "definition": "The energy of the path's end less that of the reactants apart. It's negative where the step releases energy. The product is the minimum in which this path ends, and may not be the lowest.", "eV": {"r²SCAN+rVV10": -3.51, "HSE06-D3(BJ)": -3.44, "rev-vdW-DF2": -3.24, "RPBE": -2.53}, "agreement": "The slab's 3 methods with dispersion agree on the sign, and span 0.27 eV, or 8% of r²SCAN+rVV10's value. RPBE, without dispersion, has the same sign as r²SCAN+rVV10.", "zero_point_term_to_add_eV": {"r²SCAN+rVV10": 0.09}}, {"quantity": "reaction energy to the lowest product found", "definition": "The same equation's energy, to the lowest product of a separate search over sites and conformers, which a learned potential proposed and DFT relaxed. No path to that product was calculated. This case's series take this value. Its route or site, before it relaxed: with the molecule's H brought to an N atom bonded to two Si, and its O to a Si atom bonded to three N, across the bond between those. In it Si89 is bonded to O125, N101, N83 and N95; N101 is bonded to H129, Si89 and Si65; O125 is bonded to C124 and Si89; H129 is bonded to N101.", "eV": {"r²SCAN+rVV10": -4.01, "HSE06-D3(BJ)": -3.98, "rev-vdW-DF2": -3.71, "RPBE": -3.03}, "agreement": "The slab's 3 methods with dispersion agree on the sign, and span 0.30 eV, or 7% of r²SCAN+rVV10's value. RPBE, without dispersion, has the same sign as r²SCAN+rVV10."}], "notes": ["HSE06-D3(BJ)'s exact exchange is on VASP's coarser grid (PRECFOCK = Fast). "], "states": {"about": "All of these are r²SCAN+rVV10's, unless a key names another method. An atom's number is its place in the cell, and a bonded neighbour is any atom within about 1.3 times the sum of the covalent radii, which at a saddle can be a mere contact. Energies count from the surface before the step, with any arriving gas far away. Stiff vibrations are the harmonic ones above 1300 cm⁻¹, of the atoms around the reacting bonds alone. A slab's gap and edges are those of the whole thin slab at its k-points, surface states and underside included, so they aren't the material's own. Where a molecule has no bound empty level, its LUMO is a state of its box. The dipole is the whole cell's, and is positive where its positive end is on top. Bader's charges are from VASP's smooth valence density, in basins that critic2 found, and in tests lay up to 0.23 e from those of our DFT code (about 6% of Si's, and 10% of H's). ", "in_order": [{"state": "the surface before the step", "is": "a minimum", "bonded_neighbours_Å": {"N101": "Si89 1.60, Si65 1.68"}, "bader_charges_e": {"Si86": 2.91, "N101": -2.15}, "gap_eV": {"r²SCAN+rVV10": 2.87, "HSE06-D3(BJ)": 3.77}, "band_edges_from_the_vacuum_eV": {"r²SCAN+rVV10": {"highest_filled": -6.21, "lowest_empty": -3.34}, "HSE06-D3(BJ)": {"highest_filled": -6.76, "lowest_empty": -2.99}}, "dipole_e_Å": -1.16}, {"state": "the arriving gas", "is": "a molecule of CH₄O", "lengths_Å": {"H129–O125": 0.96}, "stiff_vibrations_per_cm": [1370, 1464, 1486, 1502, 2982, 3036, 3113, 3803], "bonded_neighbours_Å": {"O125": "H129 0.96, C124 1.42", "H129": "O125 0.96"}, "bader_charges_e": {"O125": -1.17, "H129": 0.61}, "homo_lumo_gap_eV": {"r²SCAN+rVV10": 6.37, "HSE06-D3(BJ)": 7.05}}, {"state": "the adsorbed complex", "is": "a minimum off the path, the lowest that was found with the gas whole, which may lie at another site", "lengths_Å": {"H129–O125": 0.97, "O125–Si87": 1.83, "H129–Si87": 2.2}, "stiff_vibrations_per_cm": [1380, 1438, 1452, 1486, 3065, 3169, 3238, 3655], "bonded_neighbours_Å": {"Si87": "N98 1.61, N81 1.73, N96 1.81, O125 1.83", "O125": "H129 0.97, C124 1.49, Si87 1.83", "H129": "O125 0.97"}, "bader_charges_e": {"Si87": 3.06, "O125": -1.32, "H129": 0.68, "sum over the atoms from the gas": 0.01}, "gap_eV": {"r²SCAN+rVV10": 2.73, "HSE06-D3(BJ)": 3.63}, "dipole_e_Å": -0.49, "other_bonds_since_the_reactants": "Si87–O125 formed"}, {"state": "the path's start", "is": "no minimum, but the point from which DFT's free relaxation began, as the potential's search placed it", "energy_eV": -0.39, "lengths_Å": {"H129–N101": 2.79, "O125–Si86": 3.27, "H129–O125": 0.96}}, {"state": "the path's end", "is": "a minimum", "energy_eV": -3.51, "lengths_Å": {"H129–N101": 1.02, "O125–Si86": 1.63, "H129–O125": 2.23}, "stiff_vibrations_per_cm": [1469, 1481, 1486, 3011, 3084, 3112, 3379], "bonded_neighbours_Å": {"Si86": "N97 1.63, N80 1.78, N95 1.85, O125 1.63", "N101": "H129 1.02, Si89 1.67, Si65 1.76", "O125": "C124 1.43, Si86 1.63", "H129": "N101 1.02"}, "bader_charges_e": {"Si86": 3.1, "N101": -2.0, "O125": -1.41, "H129": 0.52, "sum over the atoms from the gas": -0.29}, "gap_eV": {"r²SCAN+rVV10": 2.45, "HSE06-D3(BJ)": 3.32}, "dipole_e_Å": -0.94}]}, "structures": {"about": "Positions in Å of the reacting groups and the atoms that hold them, with the vacuum along +z. The slab is periodic in its plane, so two bonded atoms may be printed a cell apart. The minima and saddles are r²SCAN+rVV10's.", "the path's start": "Si65 5.09 9.17 11.64; N80 2.02 9.04 11.57; Si86 1.33 9.93 12.84; Si89 3.87 11.36 12.80; N95 2.19 11.39 13.26; N97 -0.25 9.97 13.05; N101 4.65 9.98 13.05; C124 2.68 9.17 17.17; O125 2.69 9.26 15.74; H126 2.90 8.16 17.53; H127 3.39 9.87 17.63; H128 1.67 9.44 17.50; H129 3.55 8.99 15.42", "the path's end": "Si65 5.10 9.14 11.57; N80 2.00 9.02 11.59; Si86 1.34 9.73 13.08; Si89 3.74 11.44 12.77; N95 2.13 11.40 13.23; N97 -0.28 9.89 13.04; N101 4.60 10.04 13.00; C124 1.43 8.23 15.34; O125 2.08 9.05 14.37; H126 2.09 7.40 15.58; H127 1.23 8.83 16.23; H128 0.49 7.83 14.95; H129 4.17 9.41 13.69"}, "run_times": ["search for the step's paths with the learned potential PET-MAD and D3(BJ) (129 atoms): 3,260 s on 16 vCPUs (AMD EPYC).", "first guesses at the step's saddles with the learned potential PET-MAD and D3(BJ) (129 atoms): 623 s on 16 vCPUs (AMD EPYC).", "searches for saddles and their ends with a learned potential, and not DFT, 2 runs (129 atoms): 22 to 190 s each on one shared H100.", "relaxations with a learned potential, and not DFT, 2 runs (129 atoms): 33 to 54 s each on one shared H100.", "checks of the proposed structures with the learned potential PET-MAD and D3(BJ), 2 runs (129 atoms): 30 to 113 s each on 8 vCPUs (AMD EPYC).", "r²SCAN+rVV10 relaxation in VASP, with the learned potential PET-MAD choosing the steps, 6 runs (123 to 129 atoms): 262 to 1,171 s each on 32 vCPUs (AMD EPYC, Intel Xeon).", "r²SCAN+rVV10 single point in VASP, after a rough start in RPBE, 8 runs (123 to 129 atoms): 283 to 421 s each on 32 vCPUs (AMD EPYC).", "r²SCAN+rVV10 relaxation of a molecule in VASP, with the learned potential PET-MAD choosing the steps (6 atoms): 160 s on 8 vCPUs (Intel Xeon).", "r²SCAN+rVV10 single point of a molecule in VASP, after a rough start in RPBE (6 atoms): 90 s on 8 vCPUs (Intel Xeon).", "r²SCAN+rVV10 search for saddles and their ends in VASP, with the learned potential PET-MAD choosing the steps (129 atoms): 2,268 s on 32 vCPUs (AMD EPYC).", "search for the lowest product with the learned potential PET-MAD and D3(BJ) (129 atoms): 537 s on 16 vCPUs (AMD EPYC).", "rev-vdW-DF2 single point in VASP, after a rough start in RPBE, 4 runs (123 to 129 atoms): 155 to 232 s each on 16 vCPUs (AMD EPYC, Intel Xeon).", "RPBE single point in VASP, after a rough start in RPBE, 4 runs (123 to 129 atoms): 122 to 216 s each on 16 vCPUs (AMD EPYC, Intel Xeon).", "HSE06-D3(BJ) single point in VASP, after a rough start in RPBE, 4 runs (123 to 129 atoms): 485 to 717 s each on 32 vCPUs (AMD EPYC).", "rev-vdW-DF2 single point of a molecule in VASP, after a rough start in RPBE (6 atoms): 44 s on 8 vCPUs (Intel Xeon).", "RPBE single point of a molecule in VASP, after a rough start in RPBE (6 atoms): 26 s on 8 vCPUs (AMD EPYC).", "HSE06-D3(BJ) single point of a molecule in VASP, after a rough start in RPBE (6 atoms): 29 s on 8 vCPUs (Intel Xeon).", "r²SCAN+rVV10 force constants by finite differences in VASP, 3 runs (123 to 129 atoms): 3,297 to 6,991 s each on 32 vCPUs (AMD EPYC, Intel Xeon).", "r²SCAN+rVV10 force constants by finite differences in VASP (6 atoms): 867 s on 8 vCPUs (AMD EPYC)."]}